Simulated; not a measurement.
{"formula": "Cs2InBi2", "space_group": "C2/m", "property": "Bader charges", "method": {"name": "r²SCAN+rVV10, with Bader's analysis of the density", "program": "our DFT code", "known_error": "In our tests on over 100 crystals, our DFT code's and VASP's mean charges of an element differed by 0.01 e in the median, and by about 0.3 e at most, in perchlorates, where our DFT code's match a calculation with all the electrons."}, "notes": ["Sites are numbered by element in the order of the structure's list, and are given only where an element's atoms differ by 0.05 e or more.", "A Bader charge is not an oxidation state: in a salt it's usually smaller, and in an alloy it also counts how the atoms share the space.", "Our own script averages the atoms' charges, and gives any maximum of the density on a bond between two like atoms of a non-metal or metalloid to those atoms.", "Electrons between the atoms, as in an electride, count as an atom's unless the density has a maximum there.", "The values leave out spin–orbit coupling."], "values": {"mean_charges_e": {"Cs": 0.67, "In": 0.19, "Bi": -0.76}, "charges_of_unlike_sites_e": {"Bi1": -0.72, "Bi2": -0.81}, "mean_basin_volumes_Å3": {"Cs": 40.9, "In": 31.4, "Bi": 48.9}}, "structure": {"cell": {"a": 14.656, "b": 5.268, "c": 12.678, "beta": 119.81}, "sites": [["Cs", "4i", 0.0095, 0, 0.1637], ["Cs", "4i", 0.1864, 0, 0.5955], ["In", "4i", 0.2995, 0, 0.146], ["Bi", "4i", 0.3288, 0, 0.9279], ["Bi", "4i", 0.4938, 0, 0.6181]], "relaxed_in": "r²SCAN+rVV10", "starting_structure": "a calculated one from the Alexandria database"}, "ground_state": {"method": "r²SCAN+rVV10", "program": "our DFT code", "energy_above_hull_meV_per_atom": 53, "magnetic_order": "none"}, "notes_on_the_results": {"notes": ["The remaining notes are on the crystal's structure and ground state.", "Spin–orbit coupling takes the ground state's density of states at the Fermi level from 0.30 to 0.16 per eV per atom."]}, "run_times": {"this_property": ["Our DFT code, r²SCAN+rVV10 single point with Bader charges (10 atoms, 240 k-points): 32 s on 16 vCPUs (Intel Xeon)."]}}